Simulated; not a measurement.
{"formula": "Sc2Zr3TaN6", "space_group": "C2/m", "property": "electric field gradients and quadrupole couplings", "method": {"name": "r²SCAN", "program": "dft", "known_error": "In our tests on 74 crystals, 83 quadrupole couplings of various elements lay typically 10% from the measured ones, and within 25% four times in five, though small ones can be far off."}, "notes": ["The gradients are for atoms at rest. Vzz is the tensor's principal value of largest size. A coupling is the size of eQVzz/h, for the isotope's tabulated quadrupole moment Q (Stone, IAEA, INDC(NDS)-0833, 2021). A site's number counts its element's sites in the structure's order.", "Spin–orbit coupling is left out, which can move the gradients at and beside Ta. In our tests it moved some heavy elements' by next to nothing, and Bi's in Bi₂Se₃ by over half."], "structure": {"cell": {"a": 5.526, "b": 9.573, "c": 5.528, "beta": 109.51}, "sites": [["Sc", "4g", 0, 0.1666, 0], ["Zr", "2c", 0, 0, 0.5], ["Zr", "4h", 0, 0.3302, 0.5], ["Ta", "2b", 0, 0.5, 0], ["N", "4i", 0.2515, 0, 0.2462], ["N", "8j", 0.245, 0.3351, 0.239]], "relaxed_in": "r²SCAN", "starting_structure": "a calculated one from the Alexandria database"}, "values": {"sites": {"Sc": {"Vzz_1e21_V_per_m2": -0.41, "asymmetry": 0.63, "Vzz_axis": "at 15° to its shortest bond (to N)", "isotope": "45Sc", "quadrupole_coupling_size_MHz": 2.17, "highest_NQR_line_MHz": 0.445}, "Zr1": {"Vzz_1e21_V_per_m2": 2.45, "asymmetry": 0.11, "isotope": "91Zr", "quadrupole_coupling_size_MHz": 10.4, "highest_NQR_line_MHz": 3.11}, "Zr2": {"Vzz_1e21_V_per_m2": -1.26, "asymmetry": 0.61, "isotope": "91Zr", "quadrupole_coupling_size_MHz": 5.37, "highest_NQR_line_MHz": 1.52}, "Ta": {"Vzz_1e21_V_per_m2": 4.71, "asymmetry": 0.46, "isotope": "181Ta", "quadrupole_coupling_size_MHz": 361, "highest_NQR_line_MHz": 75.6}, "N1": {"Vzz_1e21_V_per_m2": 0.71, "asymmetry": 0.14, "isotope": "14N", "quadrupole_coupling_size_MHz": 0.353, "highest_NQR_line_MHz": 0.277}, "N2": {"Vzz_1e21_V_per_m2": 0.59, "asymmetry": 0.12, "isotope": "14N", "quadrupole_coupling_size_MHz": 0.294, "highest_NQR_line_MHz": 0.229}}}, "ground_state": {"method": "r²SCAN", "program": "dft", "energy_above_hull_meV_per_atom": 62, "magnetic_order": "none"}, "notes_on_the_results": {"notes": ["At Zr1, Zr2, Ta, N1 and N2, a coarser mesh of k-points may change the gradient by up to a quarter, or by 0.04 × 10²¹ V/m² where it is small."]}, "run_times": {"this_property": ["r²SCAN single point with electric field gradients, 2 runs (12 atoms): 9 s (9×9×9 k-mesh) and 19 s (1,584 k-points) on 16 vCPUs."]}}